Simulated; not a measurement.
{"formula": "PbTi2O5", "space_group": "Pmmn", "property": "lattice thermal conductivity", "of": {"temperature_K": 300}, "method": {"name": "the phonons' Boltzmann equation with three-phonon, four-phonon and isotope scattering, and wave-like tunnelling between branches, on forces from r²SCAN", "program": "The DFT code, phono3py 4.13 and FourPhonon 1.3, with our own scripts for the force constants", "known_error": "In our test of r²SCAN near 300 K on 44 crystals that are bonded in three dimensions, it lay typically 13% above single crystals' measured values and 50% above polycrystals', and one in ten was off by a factor of 2."}, "notes": ["The crystal is taken as perfectly ordered, and any mixing of its elements on one kind of site, as in a solid solution, would usually lower the conductivity, and greatly if their masses differ widely.", "The conductivity is a mean over directions, for the perfect lattice as it is at 0 K, whether or not that survives to this temperature.", "The force constants were fitted to the forces in 86 randomly displaced supercells, with Born charges found by perturbation theory with r²SCAN.", "The strongest bonds set the cubic forces' share, which says little of a loosely held atom.", "The carriers' medians are weighted by the heat that each mode carries, and that of the free path needn't be the product of the other two. These medians follow whichever modes still carry the heat, so more scattering can raise them.", "The carriers' speed along a direction is only its part that way, and the figures that name no direction are of the mean.", "Branches are counted from the lowest at each wavevector.", "The phonons' mesh has 585 wavevectors, and a listed mode's share of the heat is that of all its equivalent wavevectors together. The modes nearest Γ also stand for the longer waves that the mesh misses, so their shares, and those of the lowest frequencies, depend on the mesh. The four-phonon rates are sampled at random, so the lifetime and share of a mode that is scattered mostly that way can be far off.", "Tunnelling between branches is in the conductivity, and is left out of the shares of the heat and of the medians.", "The grains' walls are taken to scatter every phonon. The values by axis within one grain have the bulk crystal's tunnelling.", "Wavevectors q are in the reciprocal axes of the conventional cell.", "The vibrations are calculated without spin–orbit coupling, which can shift them with such heavy atoms.", "The remaining notes are on the crystal's structure and ground state.", "The gap in r²SCAN is typically 20 to 30% too narrow, by our tests."], "caution": "Some of these results are doubtful; see the notes after them.", "values": {"conductivity_W_per_m_K": 2.8, "conductivity_by_axis_W_per_m_K": {"a": 4.1, "b": 3.0, "c": 1.4}, "isotopically_pure_conductivity_W_per_m_K": 2.8, "conductivity_in_100_nm_grains_W_per_m_K": 2.5, "conductivity_by_axis_within_one_100_nm_grain_W_per_m_K": {"a": 3.6, "b": 2.6, "c": 1.2}, "frequency_below_which_heat_is_carried_in_100_nm_grains_cm-1": {"50%": 140, "90%": 534}, "percent_of_heat_by_the_lowest_three_branches_in_100_nm_grains": 31, "lattice_thermal_diffusivity_mm2_per_s": 1.2, "isochoric_heat_capacity_MJ_per_m3_K": 2.32, "heat_carriers": {"median_free_path_nm": 3.0, "median_speed_km_per_s": 2.3, "median_lifetime_ps": 1.3, "percent_of_heat_capacity_that_carries_half_the_heat": 6.4}, "heat_carriers_along_the_best_direction": {"median_speed_km_per_s": 2.1, "median_lifetime_ps": 1.7, "percent_of_heat_capacity_that_carries_half_the_heat": 3.2}, "heat_carriers_along_the_worst_direction": {"median_speed_km_per_s": 1.4, "median_lifetime_ps": 2.1, "percent_of_heat_capacity_that_carries_half_the_heat": 1.1}, "frequency_below_which_heat_is_carried_cm-1": {"50%": 104, "90%": 509}, "percent_of_heat_by_frequency_cm-1": {"0 to 100": 49, "100 to 200": 14, "200 to 300": 8, "300 to 400": 14, "400 to 500": 4, "500 to 600": 4, "600 to 700": 3, "over 700": 3}, "percent_of_heat_by_branch": {"1": 18, "2": 11, "3": 10, "4": 3, "5": 3, "6": 2, "7 to 48": 53}, "modes_that_carry_the_most_heat": [{"branch": 3, "at": "q = (0, 1/5, 0)", "equivalent_wavevectors": 2, "frequency_cm-1": 27, "speed_km_per_s": 3.9, "lifetime_ps": 40, "percent_of_heat": 2.5}, {"branch": 3, "at": "q = (0, 1/5, 1/9)", "equivalent_wavevectors": 4, "frequency_cm-1": 34, "speed_km_per_s": 3.0, "lifetime_ps": 24, "percent_of_heat": 1.9}, {"branch": 2, "at": "q = (1/13, 0, 0)", "equivalent_wavevectors": 2, "frequency_cm-1": 26, "speed_km_per_s": 3.4, "lifetime_ps": 31, "percent_of_heat": 1.9}, {"branch": 2, "at": "q = (1/13, 1/5, 0)", "equivalent_wavevectors": 4, "frequency_cm-1": 23, "speed_km_per_s": 2.7, "lifetime_ps": 30, "percent_of_heat": 1.9}, {"branch": 1, "at": "q = (1/13, 0, 1/9)", "equivalent_wavevectors": 4, "frequency_cm-1": 17, "speed_km_per_s": 2.2, "lifetime_ps": 35, "percent_of_heat": 1.6}, {"branch": 1, "at": "q = (1/13, 1/5, 1/9)", "equivalent_wavevectors": 8, "frequency_cm-1": 22, "speed_km_per_s": 2.2, "lifetime_ps": 21, "percent_of_heat": 1.6}, {"branch": 2, "at": "q = (1/13, 0, 1/9)", "equivalent_wavevectors": 4, "frequency_cm-1": 31, "speed_km_per_s": 2.9, "lifetime_ps": 19, "percent_of_heat": 1.4}, {"branch": 3, "at": "q = (0, 0, 1/9)", "equivalent_wavevectors": 2, "frequency_cm-1": 18, "speed_km_per_s": 2.6, "lifetime_ps": 36, "percent_of_heat": 1.4}], "heat_capacity_weighted_anharmonic_linewidth_percent_of_frequency": 3.9, "cubic_forces_at_classical_thermal_displacements_percent_of_harmonic": 16, "four_phonon_percent_of_heat_carrying_phonons_scattering": 16, "tunnelling_percent_of_conductivity": 16}, "structure": {"origin_choice": 2, "cell": {"a": 3.744, "b": 11.586, "c": 5.071}, "sites": [["Pb", "2a", 0.25, 0.25, 0.1214], ["Ti", "4e", 0.25, 0.5954, 0.3965], ["O", "2b", 0.25, 0.75, 0.5317], ["O", "4e", 0.25, 0.0744, 0.4881], ["O", "4e", 0.25, 0.6158, 0.0637]], "relaxed_in": "r²SCAN", "starting_structure": "a calculated one, made by putting other elements into a structure from the Materials Project or the Crystallography Open Database and relaxing it with the learned potential PET-OMat"}, "ground_state": {"method": "r²SCAN", "program": "dft", "energy_above_hull_meV_per_atom": 39, "magnetic_order": "none"}, "notes_on_the_results": {"notes": ["The conductivity would be 19% higher without four-phonon scattering, and 1% lower in the relaxation-time approximation.", "Our own correction for the longest sound waves, which phono3py's mesh samples poorly, gives 7% of the conductivity.", "Tunnelling isn't calculated again for the mean values without four-phonon scattering, with one isotope of each element and in grains, but is held at 0.46 W/(m K).", "By the fitted force constants, the lowest optical mode at Γ is 35 cm⁻¹, moving the atoms mostly along a, with 100% of its kinetic energy on Pb; and the lowest mode of the waves that double the cell, at q = (0, 0, 1/2), is 8 cm⁻¹, with 61% of its kinetic energy on Pb, 22% on Ti and 17% on O. Under 40 cm⁻¹ the fit can be off by tens of cm⁻¹, and can hide a weak instability.", "In its harmonic spectrum, by frozen waves, a mode at Γ or on the zone's boundary is too soft, beside the calculation's noise, to be sure of its frequency or that it's real."]}, "run_times": {"this_property": ["Drawing of randomly displaced supercells: 2 s on 4 vCPUs (AMD EPYC).", "r²SCAN single point, 52 runs: from 12 s (80 atoms, 4 k-points) to 24 s (80 atoms, 2×2×2 k-mesh) on 16 vCPUs (AMD EPYC), summing to 14 min.", "r²SCAN single point, 38 runs: from 14 s (48 atoms, 4 k-points) to 31 s (48 atoms, 2×2×2 k-mesh) on 4 vCPUs (AMD EPYC), summing to 15 min.", "r²SCAN DFPT permittivity and Born charges with their ground state (16 atoms, 72 k-points, further k-points of its own for the field's response): 16 s on 16 vCPUs (AMD EPYC).", "phono3py and FourPhonon, phonon Boltzmann transport with three-phonon scattering and randomly sampled four-phonon processes, after a fit of force constants to given forces (16 atoms, 585 three-phonon q-points): 4.5 min on 16 vCPUs (Intel Xeon).", "Together these used 5.9 vCPU-hours."]}}